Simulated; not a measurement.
{"formula": "Ir2Ga", "space_group": "Cmc2_1", "property": "orbital make-up of the electronic states", "method": {"name": "r²SCAN, with Löwdin's projections of the states", "program": "our DFT code", "known_error": "In our tests on 61 crystals, our DFT code and VASP agreed within 0.05 eV on a centre and 1 point on a share nine times in ten, but another choice of orbitals often changes a share by 10 to 60% of itself, and typically moves a centre by 0.1 eV, or by 0.3 for an early metal's d and 0.7 for a metal's p."}, "notes": ["Our DFT code projects the states on free atoms' orbitals, made orthogonal by Löwdin's method, and our own script averages over energy, so counts and shares are approximate.", "A shell's centre is the mean energy of the middle 80% of its filled states, over all its element's atoms, and its marks are the means around their 10% and 90% points. Its count includes its share of the bonds, so a formally empty shell has one too.", "Energies are from the Fermi level, and states are counted down to −12 eV, or −17 for Ga 4s and Ga 4p. A shell may have gaps between its marks, so its centre is a mean and needn't be a level. Weight in a distant band can pull a mark far out, and the centre too.", "Densities of states are of both spins, and are converged to about 5%, except beside narrow peaks and in dips. Those at the Fermi level are averaged over about 0.1 eV, so beside a steep edge they take in its tail.", "The rest of the states lies in shells that aren't named, such as most elements' outer s, or in no orbital, as between the atoms. Most metals' empty p shells aren't projected on, so their neighbours' counts and shares take in part of that weight.", "These states are calculated without spin–orbit coupling, which would split Ir 5d."], "caution": "The crystal's structure or ground state is in some doubt; see the notes after the results.", "values": {"filled_shells": {"Ir 5d": {"electrons_per_atom": 7.9, "centre_eV": -3.44, "lower_mark_eV": -6.3, "upper_mark_eV": -0.9}, "Ga 4s": {"electrons_per_atom": 1.0, "centre_eV": -8.14, "lower_mark_eV": -10.7, "upper_mark_eV": -3.2}, "Ga 4p": {"electrons_per_atom": 2.2, "centre_eV": -5.04, "lower_mark_eV": -9.0, "upper_mark_eV": -1.6}}, "states_at_the_fermi_level_per_eV_per_atom": 0.79, "mean_states_per_eV_per_atom_in_ranges_from_the_fermi_level": {"−1.5 to 0 eV": 0.75, "−0.3 to 0 eV": 0.55, "0 to 0.3 eV": 0.73, "0 to 1.5 eV": 0.52}, "shares_at_the_fermi_level_percent": {"Ir 5d": 89, "Ga 4p": 5, "Ga 4s": 1, "the rest": 5}, "states_at_the_fermi_level_per_eV_per_atom_of_its_element": {"Ir 5d": 1.06, "Ga 4s": 0.035, "Ga 4p": 0.12}}, "structure": {"cell": {"a": 2.812, "b": 12.971, "c": 4.652}, "sites": [["Ir", "4a", 0, 0.0762, 0], ["Ir", "4a", 0, 0.2578, 0.2974], ["Ga", "4a", 0, 0.4111, 0.9682]], "relaxed_in": "r²SCAN", "starting_structure": "a calculated one from the Alexandria database"}, "ground_state": {"method": "r²SCAN", "program": "our DFT code", "energy_above_hull_meV_per_atom": 46, "magnetic_order": "none"}, "notes_on_the_results": {"notes": ["Within 1.5 eV of the Fermi level the density of states, per eV and atom and averaged over about 0.1 eV, is highest (1.11) at −1.30 eV. Within 1.5 eV of the Fermi level it is lowest (0.37) at +1.20 eV.", "The remaining notes are on the crystal's structure and ground state.", "Another structure of this formula, one from Alexandria in space group P2/m, lies 14 meV per atom below the crystal."]}, "run_times": {"this_property": ["Our DFT code, r²SCAN single point with density of states (6 atoms, 1,352 k-points, 8,064-point k-mesh for the density of states): 95 s on 16 vCPUs (Intel Xeon)."]}}